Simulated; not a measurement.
{"formula": "MgTiNi2Bi2", "space_group": "I-42d", "property": "piezoelectric response", "method": {"name": "r²SCAN, from the Berry phases and stresses of strained cells, the Born charges and the vibrations at Γ, at 0 K", "program": "dft", "known_error": "In our tests of r²SCAN on three crystals like wurtzite, d₃₃ was 2 to 20% from the measured one, and a soft crystal's coefficients, or those whose electrons' and atoms' parts largely cancel, can be much further off."}, "notes": ["The coefficients are the independent ones of one domain, in Voigt's notation, with x along a and y in the plane of a and b. e is for a held strain, and d for a free crystal. Both change sign in the inverted crystal.", "The values leave out spin–orbit coupling.", "The remaining notes are on the crystal's structure and ground state.", "Without spin–orbit coupling, the gap in r²SCAN of a compound of Pb, Bi or Po can be far wider than the real one, as it is in PbTe and Bi₂Te₃."], "values": {"largest_longitudinal_e_C_per_m2": 0.32, "largest_longitudinal_d_pC_per_N": 3.0, "largest_shear_d_pC_per_N": 5.3, "size_of_hydrostatic_d_pC_per_N": 0.0, "largest_longitudinal_g_mV_m_per_N": 10.2, "largest_thickness_coupling_k2_percent": 0.2, "largest_shear_thickness_coupling_k2_percent": 0.5, "largest_clamped_film_e31f_C_per_m2": 0.33, "largest_harvesting_figure_GPa": 0.37, "e_C_per_m2": {"e14": -0.29, "e36": -0.26}, "d_pC_per_N": {"d14": -5.3, "d36": -4.9}, "elastic_constants_GPa": {"C11": 177, "C12": 62.4, "C13": 59.8, "C33": 180, "C44": 55.6, "C66": 52.5}}, "structure": {"cell": {"a": 6.1, "c": 12.234}, "sites": [["Mg", "4a", 0, 0, 0], ["Ti", "4b", 0, 0, 0.5], ["Ni", "8d", 0.272, 0.25, 0.125], ["Bi", "8c", 0, 0, 0.2455]], "relaxed_in": "r²SCAN", "starting_structure": "a calculated one from the Open Quantum Materials Database"}, "ground_state": {"method": "r²SCAN", "program": "dft", "energy_above_hull_meV_per_atom": 0, "magnetic_order": "none"}, "notes_on_the_results": {"notes": ["The longitudinal e is largest in size along (x, y, z) = (0.58, 0.58, 0.58), at −0.32 C/m². Of that, +0.04 comes from the electrons with the atoms held, and −0.36 from the atoms' shifts.", "A plate's most nearly longitudinal thickness vibration has a coupling k² of up to 0.2%, with the plate's normal along (x, y, z) = (0.58, 0.58, 0.57). Along it, the static permittivity with the cell held is 32.7, and the stiffness against stretching is 173 GPa. A shear thickness vibration's k² is up to 0.5%, with the normal along the lattice's [110]. Its motion is along (x, y, z) = (0.00, 0.00, 1.00), with an e of 0.29 C/m² in size and a stiffness at zero field of 55.6 GPa. The static permittivity along that normal is 32.5.", "In a film that its substrate holds in the plane, the transverse coefficient e₃₁,f, which is the charge on its faces for a stretch in the plane, is up to 0.33 C/m² in size, with the film's normal along (x, y, z) = (0.41, 0.81, 0.41). With that normal, e₃₁,f is +0.33 C/m² for a stretch along (x, y, z) = (−0.69, −0.02, 0.72), against +0.08 for one across that. Of the +0.33, −0.02 comes from the electrons with the atoms held, and +0.35 from the atoms' shifts. The harvesting figure e₃₁,f²/ε is up to 0.37 GPa, with the normal along (x, y, z) = (0.41, 0.82, 0.41), where the film's relative permittivity is 32.7.", "In size, the largest longitudinal d is 3.0 pC/N, along (x, y, z) = (0.58, 0.58, 0.58). The largest voltage coefficient g of a plate with electrodes on its faces, which is d over the free crystal's permittivity, both along its normal, is 10.2 mV m/N, along (x, y, z) = (0.58, 0.58, 0.57). The largest shear coefficient of any cut is 5.3 pC/N in size, with the field along a, and the shear in the plane normal to the field. The crystal isn't polar, so an equal pressure on all sides gives no polarisation."]}, "run_times": {"this_property": ["r²SCAN DFPT Γ-point phonons, permittivity and Born charges with their ground state (12 atoms, 200 k-points, further k-points of its own for the field's response): 1.9 min on 16 vCPUs (AMD EPYC).", "r²SCAN single point with Berry-phase polarisation (12 atoms, 8×8×8 k-mesh): 81 s on 4 vCPUs (Intel Xeon).", "r²SCAN single point with Berry-phase polarisation, 4 runs (12 atoms, 8×8×8 k-mesh): 15 to 43 s each on 16 vCPUs, summing to 1.8 min.", "Together these used 63 vCPU-minutes."]}}